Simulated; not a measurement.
{"formula": "Li2CuScO4", "space_group": "I-4m2", "property": "magnetic ordering temperature, exchange couplings and magnons", "method": {"name": "r²SCAN linear response, with a classical Monte Carlo", "program": "The DFT code and UppASD 6.0.2", "known_error": "On insulators it came within a fifth of the measured ordering temperature for 10 of 16 in our first test, but within a quarter for only 3 of 11 in a second, where it gave 0.5 to 5 times the measured one."}, "notes": ["The spins are turned slightly, with all the electrons free to relax, and the energy is mapped on E = −Σ J e·e over pairs of unit vectors, so a positive J favours parallel spins.", "The response is on a k-mesh of 216 points, with 172 empty bands and a smearing of 0.05 eV.", "The Curie–Weiss temperature is much rougher than an ordering temperature, and can have the wrong sign where couplings compete.", "A coupling's neighbours are the number of such pairs that an atom of its first site has, on average.", "With the same couplings, quantum spins S would have mean-field and Curie–Weiss temperatures (S + 1)/S times as large as these classical ones.", "On Cu, r²SCAN's magnons are probably too high, as Sr₂CuO₂Cl₂'s are by over half.", "The remaining notes are on the crystal's structure and ground state.", "r²SCAN can choose the wrong magnetic order, or give one to a crystal that really has none."], "caution": "Some of these results are doubtful; see the notes after them.", "values": {"neel_temperature_K": 355, "mean_field_temperature_K": 713, "curie_weiss_temperature_K": -567, "model_keeps_the_order": true, "magnon_bandwidth_meV": 431, "fastest_magnon_speed_km_per_s": 180, "mean_spins_with_what_they_induce_μB": {"Cu": 1.05}, "chief_couplings": [{"pair": "Cu–Cu", "distance_Å": 4.13, "neighbours": 4, "spins": "opposed", "J_meV": -43.0}, {"pair": "Cu–Cu", "distance_Å": 5.85, "neighbours": 4, "spins": "parallel", "J_meV": -5.6}, {"pair": "Cu–Cu", "distance_Å": 7.82, "neighbours": 16, "spins": "half opposed", "J_meV": -0.03}, {"pair": "Cu–Cu", "distance_Å": 8.27, "neighbours": 4, "spins": "parallel", "J_meV": 11.3}, {"pair": "Cu–Cu", "distance_Å": 12.4, "neighbours": 4, "spins": "opposed", "J_meV": -3.0}]}, "structure": {"cell": {"a": 4.133, "c": 8.578}, "sites": [["Li", "2a", 0, 0, 0], ["Li", "2c", 0, 0.5, 0.25], ["Cu", "2b", 0, 0, 0.5], ["Sc", "2d", 0, 0.5, 0.75], ["O", "4e", 0, 0, 0.2742], ["O", "4f", 0, 0.5, 0.5054]], "relaxed_in": "r²SCAN", "starting_structure": "a calculated one, made by putting other elements into a structure from the Materials Project or the Crystallography Open Database and relaxing it with the learned potential PET-OMat"}, "ground_state": {"method": "r²SCAN", "program": "dft", "energy_above_hull_meV_per_atom": 40, "magnetic_order": "antiferromagnetic"}, "notes_on_the_results": {"notes": ["In this calculation it is an insulator.", "All of one atom's couplings add up to: Cu +184 meV. In such a sum each counts as positive where it favours this order. The model fades them out between 7 and 14 Å, and each sum is of the faded ones, though the chief couplings are given whole. In the model, parallel spins lie 165 meV per spin above this order, with the structure held.", "This order isn't quite stable in the model, but cooling it in UppASD finds nothing that is lower by a thousandth of its energy.", "Its layers or chains are hardly coupled, or their couplings cancel, and a lone layer or chain of such spins never quite orders. So the Monte Carlo's figure is only an estimate: the temperature at which the order spreads across the finite sample that was simulated, or across one of its layers. Whether and where the real crystal orders would depend on its anisotropy and on quantum fluctuations, which are left out.", "The magnons are from linear spin-wave theory without anisotropy. The long waves' speed in the slowest direction couldn't be settled.", "The remaining notes are on the crystal's structure and ground state.", "Without a U, the gap in r²SCAN of a compound with moments on an open d shell can be several times too narrow."]}, "run_times": {"this_property": ["r²SCAN single point (16 atoms, 128 k-points, spin-polarised, light settings): 23 s on 4 vCPUs (AMD EPYC).", "r²SCAN single point with exchange couplings (16 atoms, 216 k-points, spin-polarised): 6.2 min on 16 vCPUs (AMD EPYC).", "UppASD, classical Heisenberg Monte Carlo temperature scan with the model's ground state and spin waves (2 spins and 150 couplings per cell, supercells of some thousands of spins): 37 s on 16 vCPUs (AMD EPYC).", "Together these used 1.8 vCPU-hours."]}}